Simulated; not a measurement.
{"step": "SiH2* → SiH* + H*", "face": "CoSi₂(110)", "about": "Part of a network of reactions for the thermal atomic layer deposition of CoSi2 on itself. The slab was cut from the crystal at rev-vdW-DF2's lattice (a = 5.349 Å), and is 7.6 Å thick, with its lowest 60% of atoms held and Co and Si outermost. In rev-vdW-DF2 its surface energy is 16% above that of the lowest face that was tried, (111), at chemical potentials midway between those of the film's equilibria with its two neighbouring solids. In rev-vdW-DF2's tests of this slab with Cl, CO and an adatom, a finer k-mesh than the energies' moved an energy of adsorption by up to 0.03 eV (1.8%), a wider cell (where the site was the same) by 0.02 eV (1.3%), and more held layers by 0.03 eV (1.8%), where the percentages are of those energies' mean size.", "method": "Plane-wave PAW DFT in our DFT code. rev-vdW-DF2 made the structures and vibrations, from starts that learned potentials proposed, and r²SCAN+rVV10, optB88-vdW and RPBE are single points on those structures. optB88-vdW is close kin to rev-vdW-DF2, so their agreement shows little, and RPBE has no dispersion, so it binds large fragments too weakly. A star marks what is adsorbed. Each fragment is alone in its cell on a clean face, where a film that grows is crowded and rough. Energies are electronic, with no zero-point energy unless they say so. The slab is Co30Si60, with its lowest 54 atoms held, in a cell of 1.21 nm² by 25 Å, with a dipole correction. Its k-mesh is 2×2 shifted for structures and 3×3 shifted for energies, which are extrapolated from a Gaussian smearing of 0.2 eV. Each energy had a search for lower electronic states. rev-vdW-DF2's also tested for a magnet, and the other methods have spin only where it found one. Wavenumbers are with the slab held still, so by the reduced mass the stretch of a bond to one of its atoms is too low, by up to about half where that atom is much the lighter. Reactants and products are each at their lowest found, and apart, from runs that aren't among those timed here. Atoms count as bonded within 1.22 times the sum of their covalent radii plus 0.1 Å, and hollows of different stacking aren't told apart.", "search": "The learned potential PET-MAD began 18 scans and 40 guesses with the bonds half made, and refined the lowest, which it also tried at 24 other places. Another learned potential climbed from 32 copies of the lowest tops. DFT tried 3 of the lowest paths, and a lower one may exist. Moves between sites and conformers are taken to be faster than the step. One calculator jumped between all these structures, which is the likely cause of any warning on its trajectory's energy.", "known_errors": ["Against 15 barriers of small molecules on Ru, Rh, Ir and NiAl, derived from measurements (three are those of functionals that match molecular beams, one of them RPBE), the mean absolute error was 0.41 eV (46% of the mean size) in rev-vdW-DF2, 0.50 (55%) in r²SCAN+rVV10, 0.35 (39%) in optB88-vdW and 0.16 (18%) in RPBE. On average rev-vdW-DF2 put the 7 from the gas 0.56 eV (77%) too low, the 5 splittings on the surface 0.29 eV (31%) too low and the 3 recombinations 0.28 eV (22%) too high. In rev-vdW-DF2, 29 differences between them of over 0.2 eV (0.87 on average) were 58% off, and 86% had the right sign. So rev-vdW-DF2 missed our pass mark (0.2 eV and 25%, with differences under 50% off and 85% right in sign). RPBE met it. Trends between faces are barely tested. No measured case had a halogen, a precursor or a large ligand, or was on Mo or a silicide.", "A random 162 steps were searched again on PET-MAD alone, about three times as hard and from another seed. In rev-vdW-DF2 its top was over 0.1 eV lower (about 14% of a typical barrier) in 24, and that much higher in 11. Only 10 of the lower ones were converged saddles that lead to the products, and those were at most 0.5 eV lower.", "As a test of the program alone, VASP made r²SCAN+rVV10 single points on the same structures for 1099 steps of smaller fragments without spin. Its barriers differed from our DFT code's by a mean 0.004 eV (0.6% of their mean size), and by at most 0.03."], "outcome": "The top is a saddle that was converged on DFT's forces, with a negative curvature along its mode. DFT relaxations from its two sides gave the structures before and after it. Those could stop at 0.05 eV/Å, so either may be a shelf and no true minimum.", "top_above_the_reactants_eV": {"rev-vdW-DF2": 0.02, "r²SCAN+rVV10": -0.05, "optB88-vdW": 0.09, "RPBE": 0.0, "range": "0.14 eV, of values near zero (0.14 eV without RPBE)"}, "reaction_energy_eV": {"rev-vdW-DF2": -0.36, "r²SCAN+rVV10": -0.53, "optB88-vdW": -0.28, "RPBE": -0.4, "range": "0.25 eV, 64% of their mean size (0.25 eV without RPBE)", "signs": "agree"}, "rates": {"about": "By transition-state theory, at kT/h over the highest in free energy of the top and the two sides, with no tunnelling, diffusion or count of equivalent paths. Where two fragments meet, a constant is per site, and is to be multiplied by both coverages. The adsorbate's atoms vibrate harmonically on a rigid slab, with imaginary modes and those under 50 cm⁻¹ raised to that, which understates the entropy of what is loosely bound.", "°C": [200, 300, 400], "forward": {"rev-vdW-DF2_zero_point_change_to_the_top_eV": -0.03, "rev-vdW-DF2_prefactor_over_the_top_at_300_°C_per_s": "6.7e+12", "log10_rate_constant_per_s": {"rev-vdW-DF2": [12.9, 12.9, 12.9], "r²SCAN+rVV10": [13.0, 13.1, 13.1], "optB88-vdW": [12.2, 12.3, 12.4], "RPBE": [13.0, 13.1, 13.1], "range": [0.8, 0.8, 0.7], "range_without_RPBE": [0.8, 0.8, 0.7]}}, "backward": {"rev-vdW-DF2_zero_point_change_to_the_top_eV": -0.03, "rev-vdW-DF2_prefactor_over_the_top_at_300_°C_per_s": "6.3e+12", "log10_rate_constant_per_s": {"rev-vdW-DF2": [8.9, 9.7, 10.2], "r²SCAN+rVV10": [7.2, 8.3, 9.1], "optB88-vdW": [9.1, 9.7, 10.2], "RPBE": [8.7, 9.5, 10.1], "range": [1.9, 1.4, 1.1], "range_without_RPBE": [1.9, 1.4, 1.1]}}}, "in_rev-vdW-DF2": {"apart": {"SiH2*": "Si to 1 Co and 2 Si; H to 1 Co", "H*": "H to 1 Co and 1 Si", "SiH*": "Si to 2 Co and 4 Si"}, "along_the_path": {"before": {"eV_against_the_top_on_the_structures_mesh": -0.03, "parting_Si1–H3_Å": 1.76, "bonded": "Si to 1 Co and 2 Si; H to 1 Co"}, "top": {"eV_against_the_top_on_the_structures_mesh": 0.0, "parting_Si1–H3_Å": 2.02, "bonded": "Si to 1 Co and 4 Si; H to 1 Co"}, "after": {"eV_against_the_top_on_the_structures_mesh": -0.29, "parting_Si1–H3_Å": 3.66, "bonded": "Si to 2 Co and 4 Si; H to 1 Co and 1 Si"}}, "at_the_top": {"bonds_to_the_slab_Å": {"Si1–Co(s)": [2.33], "Si1–Si(s)": [2.51, 2.51, 2.82, 2.84], "H3–Co(s)": [1.55]}, "own_bonds_Å": {"Si1–H2": 1.49}, "bader_charge_e": 0.0, "bader_charges_e": {"Si1": 0.86, "H2": -0.61, "H3": -0.25}, "work_function_eV": {"clean": 5.09, "with_it": 4.93}, "d_band_centre_of_the_bonded_atoms_when_clean_eV": -1.17, "largest_move_of_a_slab_atom_Å": 0.24, "wavenumbers_cm-1": "91 188 291 361 438 507 641 1731 2127", "structure_Å": "Si1 0.00 0.00 1.27; H2 0.20 0.07 2.75; H3 -1.87 -0.65 1.69; Co(s) -1.92 -0.67 0.15; Si(s) -1.41 1.64 -0.01; Si(s) -0.09 -2.15 -0.02; Si(s) 0.96 2.36 0.01; Si(s) 2.21 -1.23 0.02"}}, "notes": ["In r²SCAN+rVV10 the top lies below the reactants or the products, so the barrier is only the rise to the higher of those."], "doubts": ["Some of these results are doubtful; see the notes after them."], "notes_on_the_results": {"doubts": ["On a rigid slab the saddle has no imaginary mode, so its lowest one is left out of the rates."]}, "run_times": ["a search for a fragment's poses with the learned potential PET-MAD (93 atoms): 198 s on 16 vCPUs (Intel Xeon).", "a search for a step's saddles with the learned potential PET-MAD (93 atoms): 1,126 s on 16 vCPUs (AMD EPYC).", "rev-vdW-DF2 search for a saddle and its ends in our DFT code, with the learned potential PET-MAD choosing the steps, 2 runs (93 atoms): 400 to 626 s each on 16 vCPUs (AMD EPYC, Intel Xeon).", "rev-vdW-DF2 relaxation of a slab in our DFT code (90 atoms): 25 s on 16 vCPUs (AMD EPYC).", "rev-vdW-DF2 single point on a slab in our DFT code, with a search for lower electronic states, 3 runs (90 to 93 atoms): 59 to 470 s each on 16 vCPUs (AMD EPYC, Intel Xeon).", "r²SCAN+rVV10 single point on a slab in our DFT code, with a search for lower electronic states, 2 runs (90 to 93 atoms): 132 to 460 s each on 16 vCPUs (AMD EPYC, Intel Xeon).", "optB88-vdW single point on a slab in our DFT code, with a search for lower electronic states, 2 runs (90 to 93 atoms): 59 to 154 s each on 16 vCPUs (AMD EPYC, Intel Xeon).", "RPBE single point on a slab in our DFT code, with a search for lower electronic states, 2 runs (90 to 93 atoms): 38 to 72 s each on 16 vCPUs (AMD EPYC, Intel Xeon).", "searches for saddles and their ends with a learned potential, and not DFT (93 atoms): 18 s on one shared H100.", "rev-vdW-DF2 force constants of an adsorbate by finite differences in our DFT code (93 atoms): 286 s on 16 vCPUs (AMD EPYC)."]}